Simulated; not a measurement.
{"formula": "FeHPO4", "space_group": "Pnma", "property": "Mössbauer parameters", "of": {"nucleus": "57Fe"}, "method": {"name": "r²SCAN", "program": "dft", "known_error": ""}, "notes": ["The parameters are for atoms at rest. Velocities are for the γ ray of 14.41 keV. They are calculated without the U, on the structure and in the magnetic order that r²SCAN+U gave. The splitting has the sign of eQVzz, for the excited level's tabulated quadrupole moment Q of +160 mb (Stone, IAEA, INDC(NDS)-0833, 2021).", "The isomer shift is against α-iron, at room temperature, from the density at the nucleus by a straight line that is fitted to the measured shifts of 37 sites. It puts iron(III) oxides about 0.1 mm/s too high, and high-spin iron(II) salts as much too low. A negative field opposes the moment. The field isn't given as a value for a crystal with a gap, or with O, S, F, Cl or Br, since in high-spin iron(III) salts the functional gives only about 55% of the measured one, and in high-spin iron(II) salts the orbital and dipolar parts, which are left out, can cancel most of it.", "The gradients are those of the magnetic state, whose order, uneven filling of the orbitals or slight distortion can give a site a gradient or an asymmetry that the structure's symmetry forbids.", "The remaining notes are on the crystal's structure and ground state.", "In our tests on oxides, the gap in r²SCAN with a U missed measured ones by 0.5 eV on average, and was about as often too wide as too narrow.", "r²SCAN+U can choose the wrong magnetic order, or give one to a crystal that really has none."], "caution": "The crystal's structure or ground state is in some doubt; see the notes after the results.", "values": {"sites": {"Fe": {"isomer_shift_mm_per_s": 1.08, "quadrupole_splitting_mm_per_s": 1.21, "Vzz_1e21_V_per_m2": 6.94, "asymmetry": 0.55, "Vzz_axis": "towards a neighbouring O", "contact_hyperfine_field_T": null, "spin_moment_in_atomic_sphere_μB": 3.28}}}, "structure": {"cell": {"a": 9.463, "b": 6.039, "c": 5.101}, "sites": [["Fe", "4c", 0.2015, 0.25, 0.3092], ["H", "4a", 0, 0, 0], ["P", "4c", 0.4396, 0.25, 0.8158], ["O", "4c", 0.098, 0.25, 0.6376], ["O", "4c", 0.3541, 0.25, 0.0633], ["O", "8d", 0.0981, 0.5421, 0.1433]], "relaxed_in": "r²SCAN+U (U = 2.5 eV on Fe)", "starting_structure": "a calculated one from the Open Quantum Materials Database"}, "ground_state": {"method": "r²SCAN+U", "program": "dft", "energy_above_hull_meV_per_atom": 57, "magnetic_order": "antiferromagnetic"}, "notes_on_the_results": {"notes": ["At Fe the calculation gives a contact hyperfine field of −15.4 T.", "By Löwdin's projections, Fe's d orbitals hold 6.24 electrons, and dxy + dx²−y² − (dxz + dyz)/2 − dz² is +0.84, with z along the axis of Vzz. These counts move charge from anions to cations, so they compare only between sites with like neighbours, and to about 0.03 electron. A positive imbalance makes Vzz more positive, but uneven p orbitals, which aren't counted, often outweigh it.", "The remaining notes are on the crystal's structure and ground state.", "The electrons with a U may settle in several states, and this is the lowest that a search found in this cell."]}, "run_times": {"this_property": ["r²SCAN single point (28 atoms, 36 k-points, spin-polarised): 30 s on 4 vCPUs (AMD EPYC).", "r²SCAN single point, 2 runs (28 atoms, 120 k-points, spin-polarised): 26 to 81 s each on 16 vCPUs.", "r²SCAN single point with electric field gradients (28 atoms, 120 k-points, spin-polarised): 63 s on 16 vCPUs (Intel Xeon).", "Together these used 47 vCPU-minutes."]}}